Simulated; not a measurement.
{"formula": "Cr4SnTe8", "space_group": "R-3m", "property": "magnetic moments under pressure", "method": {"name": "r²SCAN+rVV10, from cells of slightly less and more volume with the shape and atoms relaxed, at 0 K", "program": "dft", "known_error": "In our tests of r²SCAN on three strongly magnetic metals, the net moment's fall with pressure was within 12% of the measured one in two of them, but three times too small in YFe₂, and in 29 crystals whose d ln m/d ln V was 1 or more, another meta-GGA found no magnetic order in half, and typically differed by a factor of two in the rest."}, "notes": ["The values leave out spin–orbit coupling.", "The remaining notes are on the crystal's structure and ground state.", "r²SCAN+rVV10 can give a metal moments that are too large, or that the real one lacks, and can choose the wrong order."], "values": {"log_moment_slope_with_log_volume": 0.41, "hydrostatic_bulk_modulus_GPa": 31.9}, "structure": {"cell": {"a": 7.747, "c": 21.558}, "sites": [["Cr", "3a", 0, 0, 0], ["Cr", "9e", 0.5, 0, 0], ["Sn", "3b", 0, 0, 0.5], ["Te", "6c", 0, 0, 0.259], ["Te", "18h", 0.1671, 0.8329, 0.5947]], "relaxed_in": "r²SCAN+rVV10", "starting_structure": "a calculated one from the Alexandria database"}, "ground_state": {"method": "r²SCAN+rVV10", "program": "dft", "energy_above_hull_meV_per_atom": 56, "magnetic_order": "ferromagnetic"}, "notes_on_the_results": {"notes": ["With 2% less and more volume (steps of 0.02 in ln V), and the shape and atoms relaxed, in the same magnetic order, the pressure changes by +0.67 and −0.60 GPa, which is a bulk modulus of 31.9 GPa. Each 1% of volume changes a by 0.19% and c by 0.61%.", "The integral of the spin density's size, which is 1.22 μB per atom, changes by −0.81% when squeezed and by +0.83% when stretched, so d ln m/d ln V is 0.41. The net moment changes by +0.021 and −0.028 μB per formula unit."]}, "run_times": {"this_property": ["r²SCAN+rVV10 relaxation in a fixed cell, 7 runs (13 atoms, 320 k-points, spin-polarised): from 42 s to 65 s (both of those: 3 steps) on 16 vCPUs (Intel Xeon), summing to 5.9 min."]}}